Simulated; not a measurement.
{"formula": "InCl", "space_group": "Cmcm", "property": "dielectric response", "method": {"name": "r²SCAN perturbation theory for the field, and r²SCAN+rVV10 finite displacements for the vibrations, at 0 K", "program": "dft", "known_error": "In our tests against measurements, in r²SCAN, electronic permittivities of main-group and closed-shell compounds were typically 4% too high (65 crystals)."}, "notes": ["In our tests on crystals that have gaps under 1.5 eV and no Pb or Bi, the electronic permittivity was up to 40% off.", "The indices and the reflectance, at normal incidence, hold well below the gap and above the vibrations, and the polarisability is by Clausius and Mossotti's relation. A single permittivity is a mean over directions, and the single index and the reflectance follow from the mean electronic permittivity. The principal indices are listed lowest first, and the birefringence is their spread.", "Tensors have x along a and y in the plane of a and b, and a Born tensor is that of the atom at its site's listed position, with a row for each direction of the field.", "The listed frequencies are harmonic, at Γ and transverse, with each degenerate set given once. Stability away from Γ wasn't calculated.", "The remaining notes are on the crystal's structure and ground state.", "The gap of a halide in r²SCAN+rVV10 is typically 25 to 35% too narrow, by our tests."], "caution": "Some of these results are doubtful; see the notes after them.", "values": {"static_permittivity": null, "electronic_permittivity": 6.38, "ionic_permittivity": null, "refractive_index": 2.53, "principal_refractive_indices": [2.32, 2.58, 2.665], "birefringence": 0.346, "reflectance_below_the_gap": 0.187, "electronic_polarisability_Å3_per_formula_unit": 8.62, "static_permittivity_tensor": null, "electronic_permittivity_tensor": [[5.38, 0, 0], [0, 6.65, 0], [0, 0, 7.1]], "born_charges_e": [{"site": "In", "mean": 2.31, "tensor": [[1.99, 0, 0], [0, 2.53, 0], [0, 0, 2.4]]}, {"site": "Cl", "mean": -2.31, "tensor": [[-1.99, 0, 0], [0, -2.53, 0], [0, 0, -2.4]]}], "infrared_active_frequencies_cm-1": [36, 69, 105], "permittivity_that_each_adds": null, "other_optical_frequencies_cm-1": [24, 50, 93, 107, 108, 140], "highest_polar_longitudinal_frequency_cm-1": 205}, "structure": {"cell": {"a": 4.187, "b": 12.122, "c": 4.434}, "sites": [["In", "4c", 0, 0.1075, 0.25], ["Cl", "4c", 0, 0.3395, 0.25]], "relaxed_in": "r²SCAN+rVV10", "starting_structure": "a calculated one from the Materials Project"}, "ground_state": {"method": "r²SCAN+rVV10", "program": "dft", "energy_above_hull_meV_per_atom": 7, "magnetic_order": "none"}, "notes_on_the_results": {"notes": ["Light that passes straight through the layers has indices of 2.320 and 2.665, which differ by 0.346. The least direct gap is only 1.25 eV in r²SCAN+rVV10, whose gaps are usually too narrow, so the electronic permittivity and the figures that grow with it may be too large. In our tests r²SCAN's ε∞ was 7% above measurement in GaAs, but 29% in Cu₂O, whose band edge has d states.", "The static permittivity is too unsure to count as a result. It rests on a polar vibration so soft, at 36 cm⁻¹, that a small error in the forces would change it by more than a fifth. As calculated, the static permittivity would be 32.0 along a, 25.6 along b and 154 along c, with a mean of 70.6. The polar vibrations' mean frequency, weighted by what each adds and taken over inverse squares, is only roughly 40 cm⁻¹.", "The lowest optical vibration's kinetic energy is 100% In, and the highest one's 91% Cl.", "The structure's symmetry forbids piezoelectricity."]}, "run_times": {"this_property": ["r²SCAN+rVV10 finite-difference Γ-point phonons with their ground state, 2 runs (4 atoms): 7 s (200 k-points) and 43 s (768 k-points) on 16 vCPUs.", "r²SCAN DFPT permittivity and Born charges with their ground state (4 atoms, 200 k-points, further k-points of its own for the field's response): 27 s on 4 vCPUs (AMD EPYC).", "Together these used 15 vCPU-minutes."]}}